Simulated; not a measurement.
{"formula": "YbBe2Si2", "space_group": "P4/nmm", "property": "electric field gradients and quadrupole couplings", "method": {"name": "r²SCAN", "program": "dft", "known_error": "In our tests on 74 crystals, 83 quadrupole couplings of various elements lay typically 10% from the measured ones, and within 25% four times in five, though small ones can be far off."}, "notes": ["The gradients are for atoms at rest. Vzz is the tensor's principal value of largest size. A coupling is the size of eQVzz/h, for the isotope's tabulated quadrupole moment Q (Stone, IAEA, INDC(NDS)-0833, 2021). A site's number counts its element's sites in the structure's order.", "Spin–orbit coupling is left out, which can move the gradients at and beside Yb. In our tests it moved some heavy elements' by next to nothing, and Bi's in Bi₂Se₃ by over half.", "The remaining notes are on the crystal's structure and ground state.", "r²SCAN binds trivalent Yb too weakly, by about 0.6 eV for each Yb atom beyond its usual error, and divalent YbCl₂ by 0.4, in our tests against measurement. It also puts Yb's filled 4f levels too high, which narrows the gap of a compound of divalent Yb or closes it."], "caution": "Some of these results are doubtful; see the notes after them.", "structure": {"origin_choice": 2, "cell": {"a": 3.846, "c": 9.566}, "sites": [["Yb", "2c", 0.25, 0.25, 0.2515], ["Be", "2a", 0.75, 0.25, 0], ["Be", "2c", 0.25, 0.25, 0.633], ["Si", "2b", 0.75, 0.25, 0.5], ["Si", "2c", 0.25, 0.25, 0.8657]], "relaxed_in": "r²SCAN", "starting_structure": "a calculated one from the Alexandria database"}, "values": {"sites": {"Yb": {"Vzz_1e21_V_per_m2": null}, "Be1": {"Vzz_1e21_V_per_m2": -0.23, "asymmetry": 0.0, "Vzz_axis": "along c", "isotope": "9Be", "quadrupole_coupling_size_MHz": 0.294, "highest_NQR_line_MHz": 0.147}, "Be2": {"Vzz_1e21_V_per_m2": -0.13, "asymmetry": 0.0, "Vzz_axis": "along c (towards a neighbouring Si)", "isotope": "9Be", "quadrupole_coupling_size_MHz": 0.166, "highest_NQR_line_MHz": 0.083}, "Si1": {"Vzz_1e21_V_per_m2": -4.81, "asymmetry": 0.0}, "Si2": {"Vzz_1e21_V_per_m2": 0.19, "asymmetry": 0.0}}}, "ground_state": {"method": "r²SCAN", "program": "dft", "energy_above_hull_meV_per_atom": 17, "magnetic_order": "none"}, "notes_on_the_results": {"notes": ["In 10²¹ V/m², Vzz comes out as +5.2 (asymmetry 0.00) at Yb. That isn't given as a value, since the f shell may be partly filled, and this calculation can't be relied on for which of its orbitals are filled.", "At Si1 and Si2, a coarser mesh of k-points may change the gradient by up to a quarter, or by 0.04 × 10²¹ V/m² where it is small.", "The remaining notes are on the crystal's structure and ground state.", "Spin–orbit coupling takes the ground state's density of states at the Fermi level from 0.21 to 0.28 per eV per atom."]}, "run_times": {"this_property": ["r²SCAN single point with electric field gradients (10 atoms, 2,700 k-points): 20 s on 16 vCPUs (Intel Xeon).", "r²SCAN single point with electric field gradients (10 atoms, 1,296 k-points): 42 s on 4 vCPUs (Intel Xeon).", "Together these used 8.1 vCPU-minutes."]}}